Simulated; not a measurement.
{"formula": "RhPt2Au", "space_group": "P4/mmm", "property": "Bader charges", "method": {"name": "r²SCAN, with Bader's analysis of the density", "program": "our DFT code", "known_error": "In our tests on over 100 crystals, our DFT code's and VASP's mean charges of an element differed by 0.01 e in the median, and by about 0.3 e at most, in perchlorates, where our DFT code's match a calculation with all the electrons."}, "notes": ["A Bader charge is not an oxidation state: in a salt it's usually smaller, and in an alloy it also counts how the atoms share the space.", "Our own script averages the atoms' charges, and gives any maximum of the density on a bond between two like atoms of a non-metal or metalloid to those atoms.", "Electrons between the atoms, as in an electride, count as an atom's unless the density has a maximum there.", "The values leave out spin–orbit coupling.", "The remaining notes are on the crystal's structure and ground state.", "The magnetic orders were compared without spin–orbit coupling, which is strong on Rh, and can change which is lowest.", "r²SCAN can give a metal moments that are too large, or that the real one lacks, and can choose the wrong order."], "values": {"mean_charges_e": {"Rh": 0.28, "Pt": -0.15, "Au": 0.01}, "mean_basin_volumes_Å3": {"Rh": 13.4, "Pt": 16.2, "Au": 16.3}}, "structure": {"cell": {"a": 2.787, "c": 8.013}, "sites": [["Rh", "1a", 0, 0, 0], ["Pt", "2h", 0.5, 0.5, 0.2354], ["Au", "1b", 0, 0, 0.5]], "relaxed_in": "r²SCAN", "starting_structure": "a calculated one from the Alexandria database"}, "ground_state": {"method": "r²SCAN", "program": "our DFT code", "energy_above_hull_meV_per_atom": 35, "magnetic_order": "ferromagnetic"}, "run_times": {"this_property": ["Our DFT code, r²SCAN single point with Bader charges (4 atoms, 4,624 k-points, spin-polarised): 18 s on 16 vCPUs (AMD EPYC)."]}}